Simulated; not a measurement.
{"material": "amorphous Hf₅₈La₃₄Sr₈ oxide", "family": "amorphous high-κ oxides", "design": {"base": "Hf", "second": "Sr", "second_percent": 8, "third": "La", "third_percent": 34, "fourth": null, "fourth_percent": 0, "nitrogen": 0}, "nominal_atomic_percent": {"Hf": 21.09, "La": 12.36, "O": 63.64, "Sr": 2.91}, "method": "One cell of this glass, which learned potentials quenched from the melt and DFT then relaxed. One cell's values scatter about the glass's. Springs kept the hot anions from pairing. So fast a quench leaves more disorder than a real glass has, and the composition may really crystallise or unmix. VASP then calculated the cells in r²SCAN+rVV10 at one k-point, without spin. A cell counts as relaxed if no force is over 0.15 eV/Å. A learned potential proposes how the ions follow a strain or a field, and directions in which it slides are pinned. That can leave one cell's modulus a fifth too high. The moduli are Voigt's averages, an upper bound. Neighbours are counted within 1.32 times the cation's usual distance to its three nearest anions, and their means are over the cations. The mean bond length averages each kind of bond's median. The formation energy is from the elements' crystals and molecules, whose runs had their own cutoff and k-meshes, with no correction. The electrons' responses are plain r²SCAN's. The spectrum is of independent electrons on a finer mesh, with the empty bands raised by HSE06's shift. Tauc's line is fitted where α is 30,000 to 200,000 per cm, and no gap is given where it ends well below the cells' lowest transitions. The index is at 633 nm, from ε∞ in a finite field, with that spectrum's dispersion.", "check_against_measurements": {"summary": "Against measurements on dense films and bulk glasses of oxides and oxynitrides, this method's mean error, and its root-mean-square error in a change, were: density 1% low and 5% (45 cases); Young's modulus 18% low and 21% (29 cases); index 1% high and 3% (34 cases); dielectric constant κ 3% low and 37% (76 cases); Tauc gap 13% low and 23% (31 cases, and 1 with no value). Over amorphous materials of all sorts, they were 1% high and 2% for 50 bond lengths, and 1% high and 13% for 53 coordination numbers. No formation energy or thermal conductivity was compared.", "properties": {"density": {"bar": "met", "least_change_taken_as_resolved": "12%"}, "Young's modulus": {"bar": "missed, with an error in a change of 21% (23% among films), against a bar of 11% and 64% for predicting no change", "least_change_taken_as_resolved": "26%"}, "refractive index": {"bar": "missed, with an error in a change of 4.1% among films, against a bar of 3.5% and 19% for predicting no change", "least_change_taken_as_resolved": "7%"}, "dielectric constant κ": {"bar": "missed, with an error in a change of 37% (45% among films), against a bar of 15% and 90% for predicting no change", "least_change_taken_as_resolved": "57%"}, "Tauc gap": {"bar": "missed, with an error in a change of 23%, against a bar of 9% and 39% for predicting no change", "least_change_taken_as_resolved": "26%"}, "mean bond length": {"bar": "missed, with an error in a change of 2.7% among films, against a bar of 2% and 22% for predicting no change", "least_change_taken_as_resolved": "4%"}, "mean coordination number": {"bar": "missed, with an error in a change of 13% (15% among films), against a bar of 10% and 69% for predicting no change", "least_change_taken_as_resolved": "17%"}}}, "known_limit": "In the comparison with measurements, five of nine films with much La or Zr had a calculated κ of 1.6 to 1.8 times the measured one, though two of LaLuO₃ had a third too little. So a rise in κ that comes from adding either may not be real.", "atoms_in_the_cell": {"Hf": 21, "La": 12, "O": 63, "Sr": 3}, "density_g_per_cm3": 7.719, "youngs_modulus_gpa": 102.493, "mean_coordination": 6.5, "mean_bond_length_angstrom": 2.284, "formation_energy_ev_per_atom": -3.729, "static_dielectric_constant": 18.748, "refractive_index": 2.023, "tauc_gap_ev": 5.486, "bulk_modulus_gpa": 99.289, "shear_modulus_gpa": 38.59, "electronic_dielectric_constant": 3.978, "hse06_gap_between_levels_at_gamma_ev": 5.159, "failures": [], "structure_from_the_learned_potential": {"cubic_cell_side_angstrom": 11.361, "positions_angstrom": {"Hf": [[2.763, 6.388, 8.525], [0.828, 3.736, 6.503], [4.179, 3.154, 9.408], [10.211, 9.192, 4.828], [4.859, 8.505, 7.021], [7.378, 7.402, 5.432], [8.457, 4.364, 5.604], [2.271, 2.577, 3.611], [10.233, 10.043, 9.137], [0.361, 11.2, 6.529], [9.98, 1.736, 4.421], [2.188, 2.124, 0.131], [1.283, 5.489, 2.549], [5.317, 7.934, 10.347], [0.505, 7.876, 10.707], [3.588, 0.483, 5.664], [8.617, 7.765, 10.783], [6.623, 2.349, 7.209], [6.648, 2.545, 11.174], [3.1, 7.89, 1.12], [6.577, 5.319, 8.575]], "La": [[9.907, 2.799, 1.403], [4.601, 4.656, 1.418], [6.878, 10.91, 9.522], [2.484, 8.038, 4.646], [4.629, 11.07, 1.862], [9.514, 6.454, 2.897], [9.741, 2.12, 8.855], [0.995, 10.582, 2.425], [4.297, 4.639, 5.501], [2.754, 10.355, 9.816], [7.21, 10.876, 5.521], [8.228, 10.16, 1.948]], "O": [[6.921, 9.065, 11.001], [8.836, 8.649, 8.901], [7.767, 6.081, 6.969], [3.087, 7.77, 10.119], [2.722, 2.475, 5.665], [5.849, 4.254, 10.203], [2.785, 1.673, 9.617], [0.88, 6.666, 9.002], [5.31, 7.074, 5.522], [7.668, 0.656, 7.612], [8.37, 2.209, 5.683], [9.009, 1.032, 2.762], [11.124, 0.364, 8.312], [4.384, 9.941, 5.671], [9.577, 7.371, 5.314], [4.816, 6.848, 0.595], [2.934, 7.824, 7.015], [6.664, 3.509, 1.53], [2.946, 4.698, 9.756], [10.319, 9.505, 2.845], [7.076, 6.636, 9.996], [10.238, 9.13, 11.063], [4.23, 3.371, 3.479], [0.385, 1.685, 3.123], [3.155, 6.399, 2.77], [10.401, 4.642, 6.193], [9.792, 11.177, 5.217], [10.885, 4.907, 1.715], [0.076, 1.827, 5.913], [6.477, 0.617, 0.383], [4.313, 9.447, 0.228], [9.088, 0.075, 9.996], [1.408, 4.293, 4.259], [3.092, 9.2, 2.726], [8.438, 7.76, 1.442], [3.037, 0.601, 3.73], [10.667, 9.462, 6.965], [0.798, 9.367, 9.337], [8.576, 2.819, 10.824], [7.712, 5.772, 4.249], [0.239, 3.48, 8.34], [7.902, 3.744, 7.988], [0.873, 9.848, 4.806], [2.292, 11.225, 7.032], [6.441, 3.772, 5.581], [1.542, 9.166, 0.565], [9.3, 3.617, 3.789], [2.467, 0.377, 0.85], [5.083, 3.947, 7.719], [2.193, 3.59, 1.685], [4.909, 9.485, 8.852], [6.85, 8.926, 6.752], [8.038, 9.043, 4.251], [2.339, 5.078, 6.924], [1.517, 6.534, 0.677], [5.001, 6.749, 8.453], [0.235, 2.356, 11.183], [10.204, 6.547, 10.575], [0.528, 7.025, 3.572], [5.416, 1.215, 5.965], [5.843, 1.815, 9.153], [6.413, 11.181, 3.269], [4.292, 2.683, 0.117]], "Sr": [[6.666, 2.342, 3.574], [10.183, 6.88, 7.598], [0.464, 4.714, 10.455]]}}, "structure_relaxed_by_dft": {"cubic_cell_side_angstrom": 11.288, "positions_angstrom": {"Hf": [[2.747, 6.336, 8.483], [0.859, 3.703, 6.456], [4.154, 3.116, 9.323], [10.161, 9.089, 4.782], [4.818, 8.451, 6.98], [7.316, 7.347, 5.384], [8.415, 4.337, 5.561], [2.265, 2.569, 3.567], [10.149, 9.979, 9.089], [0.354, 11.106, 6.491], [9.924, 1.714, 4.39], [2.156, 2.127, 0.086], [1.278, 5.475, 2.551], [5.278, 7.892, 10.28], [0.495, 7.82, 10.651], [3.559, 0.475, 5.624], [8.538, 7.706, 10.717], [6.605, 2.328, 7.158], [6.608, 2.536, 11.1], [3.087, 7.869, 1.123], [6.533, 5.282, 8.512]], "La": [[9.815, 2.788, 1.393], [4.563, 4.639, 1.361], [6.837, 10.839, 9.461], [2.528, 7.998, 4.627], [4.592, 11.053, 1.81], [9.428, 6.4, 2.868], [9.722, 2.128, 8.819], [0.979, 10.527, 2.413], [4.28, 4.639, 5.422], [2.714, 10.311, 9.707], [7.174, 10.794, 5.486], [8.155, 10.098, 1.892]], "O": [[6.871, 9.02, 10.958], [8.72, 8.617, 8.845], [7.703, 6.044, 6.925], [3.064, 7.713, 10.068], [2.698, 2.456, 5.634], [5.786, 4.229, 10.149], [2.766, 1.634, 9.508], [0.868, 6.6, 8.96], [5.23, 7.017, 5.467], [7.673, 0.651, 7.568], [8.317, 2.189, 5.642], [8.952, 1.022, 2.727], [11.08, 0.347, 8.289], [4.337, 9.858, 5.611], [9.504, 7.275, 5.296], [4.797, 6.821, 0.61], [2.885, 7.795, 7.001], [6.641, 3.509, 1.521], [2.929, 4.649, 9.756], [10.255, 9.418, 2.801], [7.017, 6.582, 9.941], [10.15, 9.072, 11.006], [4.217, 3.34, 3.427], [0.381, 1.68, 3.091], [3.154, 6.36, 2.783], [10.349, 4.602, 6.175], [9.747, 11.09, 5.166], [10.822, 4.887, 1.701], [0.081, 1.801, 5.886], [6.47, 0.611, 0.406], [4.281, 9.409, 0.21], [9.032, 0.087, 9.987], [1.421, 4.28, 4.254], [3.088, 9.175, 2.707], [8.333, 7.686, 1.436], [3.013, 0.609, 3.685], [10.563, 9.379, 6.92], [0.779, 9.272, 9.256], [8.522, 2.847, 10.735], [7.622, 5.727, 4.201], [0.302, 3.47, 8.305], [7.876, 3.73, 7.933], [0.892, 9.794, 4.792], [2.289, 11.148, 7.017], [6.405, 3.746, 5.541], [1.517, 9.115, 0.566], [9.258, 3.608, 3.761], [2.406, 0.378, 0.795], [5.058, 3.925, 7.661], [2.17, 3.579, 1.65], [4.871, 9.444, 8.793], [6.799, 8.859, 6.711], [8.006, 8.962, 4.226], [2.366, 5.047, 6.877], [1.519, 6.494, 0.686], [4.961, 6.708, 8.396], [0.198, 2.325, 11.083], [10.116, 6.485, 10.509], [0.513, 7.004, 3.574], [5.38, 1.198, 5.946], [5.82, 1.794, 9.096], [6.352, 11.093, 3.25], [4.272, 2.599, 0.112]], "Sr": [[6.614, 2.318, 3.536], [10.108, 6.81, 7.575], [0.452, 4.692, 10.427]]}}, "run_times": ["melt and quench on the learned potential PET-MAD-S 1.6 (with VASP's single points, to correct its pressure), 6 runs (96 to 102 atoms): 5,899 to 9,606 s each on 4 vCPUs (AMD EPYC).", "r²SCAN+rVV10 relaxation in VASP, 6 runs (96 to 102 atoms): 541 to 3,178 s each on 16 vCPUs (AMD EPYC, Intel Xeon).", "r²SCAN response to a field in VASP, 4 runs (96 to 99 atoms): 2,019 to 4,123 s each on 16 vCPUs (AMD EPYC, Intel Xeon).", "r²SCAN+rVV10 force constants in VASP, 4 runs (96 to 99 atoms): 944 to 1,715 s each on 16 vCPUs (AMD EPYC).", "r²SCAN+rVV10 elastic constants in VASP, 6 runs (96 to 102 atoms): 1,347 to 3,643 s each on 16 vCPUs (AMD EPYC, Intel Xeon).", "HSE06 levels in VASP, 4 runs (96 to 99 atoms): 320 to 546 s each on 16 vCPUs (AMD EPYC, Intel Xeon).", "r²SCAN optical spectrum in VASP, 4 runs (96 to 99 atoms): 879 to 1,398 s each on 16 vCPUs (AMD EPYC)."]}